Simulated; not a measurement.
{"formula": "CaY2", "space_group": "P-3m1", "property": "magnetic ground state among collinear orders", "method": {"name": "r²SCAN", "program": "dft", "known_error": "On metals with no moment on V to Ni or in an f shell in our tests, it told rightly whether a magnet has a net moment or is an antiferromagnet in 4 of 7, gave moments to 7 of 18 that have no magnetic order, and made weak magnets' moments several times too large. Its competing phases and elements may have used any of our builds. Put on one zero, their energies agreed within 0.13 meV per atom in nine of ten, but about one magnetic run in fifty ended in another state."}, "notes": ["The moments are spins alone, and a site's is that within a sphere whose radius is about 0.4 of its atom's shortest bond.", "r²SCAN can give a metal moments that are too large, or that the real one lacks, and can choose the wrong order."], "caution": "Some of these results are doubtful; see the notes after them.", "structure": {"cell": {"a": 3.684, "c": 9.226}, "sites": [["Ca", "1a", 0, 0, 0], ["Y", "2d", "1/3", "2/3", 0.3469]], "relaxed_in": "r²SCAN", "starting_structure": "a calculated one from the Alexandria database"}, "values": {"magnetic_order": "antiferromagnetic", "kind_of_order_is_decided_in_this_method": true, "net_moment_μB_per_formula_unit": 0.0, "site_moments_μB": {"Ca": [0.09, -0.09], "Y": [0.03, -0.03]}, "list_of_orders": [{"order": "the ground state's order (spins opposed in all of the Y–Y pairs at 3.54 Å and none at 6.75 Å)", "energy_meV_per_magnetic_atom": -27}, {"order": "parallel spins (0.2 μB on Y)", "energy_meV_per_magnetic_atom": 0}, {"order": "spins opposed in none of the Y–Y pairs at 3.54 Å and all at 6.75 Å (0.5 μB on Y)", "energy_meV_per_magnetic_atom": 18.3}, {"order": "spins opposed in 1/3 of the Y–Y pairs at 3.54 Å and 1/3 at 6.75 Å (0.2 μB on Y)", "energy_meV_per_magnetic_atom": 41}]}, "ground_state": {"method": "r²SCAN", "program": "dft", "energy_above_hull_meV_per_atom": 74}, "notes_on_the_results": {"notes": ["By their coarse meshes of k-points, the list's energies can be several meV off.", "Another structure of this formula, one built by analogy in space group C2/m, lies 21 meV per atom below the crystal.", "Spins are parallel out to 7.37 Å, and opposed in all of the Ca–Ca pairs at 9.23 Å and in none at 9.75 Å. The spins form alternating (001) layers, 9.2 Å apart.", "This is the lowest state found from nine collinear starts. The list's distances and energies, per Ca, are from rougher runs with fewer k-points, on the structure relaxed from parallel spins. With the two compared states relaxed and with the full k-points, this state lies 29 meV per Ca below parallel spins. The list leaves out the state without moments, which lies at +110."]}}